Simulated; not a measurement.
{"formula": "Ba4SrAg", "space_group": "P2_1/m", "property": "Bader charges", "method": {"name": "r²SCAN, with Bader's analysis of the density", "program": "our DFT code", "known_error": "In our tests on over 100 crystals, our DFT code's and VASP's mean charges of an element differed by 0.01 e in the median, and by about 0.3 e at most, in perchlorates, where our DFT code's match a calculation with all the electrons."}, "notes": ["Sites are numbered by element in the order of the structure's list, and are given only where an element's atoms differ by 0.05 e or more.", "A Bader charge is not an oxidation state: in a salt it's usually smaller, and in an alloy it also counts how the atoms share the space.", "Our own script averages the atoms' charges, and gives any maximum of the density on a bond between two like atoms of a non-metal or metalloid to those atoms.", "The remaining notes are on the crystal's structure and ground state.", "r²SCAN can give a metal moments that are too large, or that the real one lacks, and can choose the wrong order."], "caution": "Some of these results are doubtful; see the notes after them.", "values": {"mean_charges_e": null}, "structure": {"cell": {"a": 7.199, "b": 8.712, "c": 10.761, "beta": 101.81}, "sites": [["Ba", "2e", 0.1161, 0.25, 0.0478], ["Ba", "2e", 0.7817, 0.25, 0.6598], ["Ba", "4f", 0.3466, 0.5129, 0.778], ["Sr", "2e", 0.217, 0.25, 0.4365], ["Ag", "2e", 0.6323, 0.25, 0.9589]], "relaxed_in": "r²SCAN", "starting_structure": "a calculated one from the Alexandria database"}, "ground_state": {"method": "r²SCAN", "program": "our DFT code", "energy_above_hull_meV_per_atom": 40, "magnetic_order": "ferromagnetic", "kind_of_order_is_decided_in_this_method": false}, "notes_on_the_results": {"notes": ["A run for this analysis departs from the ground state's: a moment differs by 1.58 μB. So one of the two isn't converged, or they are in different states. For that reason its figures, which follow, don't count as the crystal's values.", "Bader charges, in e, as each element's mean: Ba +0.57, Sr −0.61 and Ag −1.65.", "Where an element's atoms differ, their charges by site are: Ba1 +0.64, Ba2 +0.35 and Ba3 +0.64.", "The atoms' regions have mean volumes, in Å³, of: Ba 49.9, Sr 77.6 and Ag 53.3.", "The remaining notes are on the crystal's structure and ground state.", "The magnetic order is undecided, since a rougher run with opposed spins, which are slight within the atomic spheres, ended near or below parallel spins and wasn't followed up."]}, "run_times": {"this_property": ["Our DFT code, r²SCAN single point with Bader charges (12 atoms, 144 k-points, spin-polarised): 13 min on 16 vCPUs (AMD EPYC)."]}}